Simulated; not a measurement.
{"formula": "CaMoB3", "space_group": "P2_1/m", "property": "vacancy", "of": {"defect": "B vacancy", "site": ["B", "2e", 0.566, 0.25, 0.033], "charge": 0}, "method": {"name": "r²SCAN supercell, relaxed in a fixed cell", "program": "dft", "known_error": "In 25 pure metals the vacancy's energy was 0.3 eV from the measured one on average and up to 1.1 eV off; no alloy or metallic compound was checked, and of magnetic compounds only two oxides, whose O vacancies were 0.3 and 0.9 eV too high."}, "notes": ["It is in a supercell of 80 atoms that repeats every 10.0 Å.", "In the compound the chemical potential of B is at most its element's, and wherever it is lower, the vacancy costs less by as much.", "An element's sites are numbered in the order in which the structure lists them."], "structure": {"cell": {"a": 5.482, "b": 3.1, "c": 6.95, "beta": 102.84}, "sites": [["Ca", "2e", 0.1693, 0.25, 0.207], ["Mo", "2e", 0.315, 0.25, 0.7157], ["B", "2e", 0.566, 0.25, 0.033], ["B", "2e", 0.5885, 0.25, 0.5077], ["B", "2e", 0.9165, 0.25, 0.5085]], "relaxed_in": "r²SCAN", "starting_structure": "a calculated one, made by putting other elements into a structure from the Materials Project or the Crystallography Open Database and relaxing it with the learned potential PET-OMat"}, "values": {"formation_energy_with_its_atom_put_in_its_element_eV": 2.89, "the_same_with_no_atom_moved_eV": 3.15, "element_as": "α-rhombohedral B (space group R-3m)", "change_of_net_moment_muB": 0.0}, "ground_state": {"method": "r²SCAN", "program": "dft", "energy_above_hull_meV_per_atom": 4, "magnetic_order": "none"}, "notes_on_the_results": {"notes": ["Of the sites that DFT relaxed, the cheapest is B1.", "Relaxing moves the nearest atoms: 2 B by 0.14 Å outwards.", "A learned potential (PET-OMat) gave DFT its first guesses, and found no other low minimum by pushing the atoms around this vacancy. Also relaxed: B2, 0.01 eV higher (its largest move is B's 0.22 Å); B3, 0.22 eV higher (its largest move is B's 0.24 Å). Part of that comparison is only on the relaxation's coarser k-points."]}, "run_times": {"this_property": ["The learned potential PET-OMat, relaxations of a supercell with a vacancy (79 atoms, 3 defect positions): 49 s on 16 vCPUs (AMD EPYC).", "r²SCAN relaxation in a fixed cell, 5 runs (18 k-points): from 30 s (79 atoms, 5 steps) to 2.0 min (79 atoms, spin-polarised, 5 steps) on 16 vCPUs, summing to 4.9 min.", "r²SCAN single point, 12 runs: from 17 s (10 atoms, 1,400 k-points) to 2.5 min (79 atoms, 175 k-points) on 16 vCPUs, summing to 17 min.", "r²SCAN single point (10 atoms, 144 k-points): 5 s on 4 vCPUs (AMD EPYC).", "Together these used 6.0 vCPU-hours.", "Its runs, timed or not, include those on the perfect crystal, but not any shared ones behind its element's energy."]}}